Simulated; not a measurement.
{"formula": "Ni31Si12", "space_group": "P321", "property": "the elastic constants, and the bulk, shear and Young's moduli", "method": {"name": "small strains, starting from the crystal as relaxed in BLYP", "program": "our DFT code", "run_in": "BLYP", "as_run": ["Our DFT code strained the relaxed crystal, in BLYP."], "in_general": "The cell is strained slightly along each independent direction, its atoms are relaxed, and the elastic constants are read from the stresses, in the ground state's own method and magnetic order. The moduli are Hill's means for a dense polycrystal at 0 K. They say how a perfect crystal gives at first, and nothing of when it yields or breaks. Our DFT code, VASP or ABINIT gives the forces and stresses, and our own scripts fit the constants to them. Outside our DFT code they also relax the atoms, and they correct VASP's stress for its cutoff."}, "notes": ["Our DFT code strained the relaxed crystal, in BLYP."], "caution": "Some of these results are doubtful; see the notes after them.", "values": {"bulk_modulus_in_GPa": 163, "shear_modulus_in_GPa": 48, "Young's_modulus_in_GPa": 131}, "structure": {"cell": {"a": 6.77, "c": 12.564}, "sites": [["Ni", "1a", 0, 0, 0], ["Ni", "2c", 0, 0, 0.4043], ["Ni", "2d", "1/3", "2/3", 0.0688], ["Ni", "2d", "1/3", "2/3", 0.5757], ["Ni", "6g", 0.0357, 0.3557, 0.1947], ["Ni", "6g", 0.0379, 0.7023, 0.6986], ["Ni", "6g", 0.0716, 0.6921, 0.9053], ["Ni", "6g", 0.0888, 0.4203, 0.4062], ["Si", "2c", 0, 0, 0.2128], ["Si", "2d", "1/3", "2/3", 0.2724], ["Si", "2d", "1/3", "2/3", 0.7733], ["Si", "3e", 0.3524, 0, 0], ["Si", "3f", 0.6796, 0, 0.5]], "relaxed_in": "BLYP", "starting_structure": "a measured one from the Crystallography Open Database"}, "notes_on_the_results": {"notes": ["Elastic constants in GPa (atoms relaxed under strains of about 2%, x along a and y in the plane of a and b): C₁₁ = 234, C₁₂ = 138, C₁₃ = 126, C₃₃ = 222, C₄₄ = 46.7, C₁₄ = −3.1.", "A polycrystal, by Hill's mean: bulk modulus 163 GPa, shear modulus 48.2 GPa, Young's modulus 131 GPa, Poisson's ratio 0.37.", "A strain moves atoms by up to 0.08 Å, so a constant may depend on the strain's size."]}, "run_times": {"this_calculation": ["Our DFT code, BLYP relaxation in a fixed cell for the elastic constants, 5 runs (43 atoms, 500 k-points): from 4.7 min (3 steps) to 51 min (6 steps) on 16 vCPUs (AMD EPYC), summing to 2.5 h.", "Our DFT code, BLYP single point for the elastic constants (43 atoms, 500 k-points): 2.3 min on 16 vCPUs (AMD EPYC).", "Together these used 40 vCPU-hours."]}}